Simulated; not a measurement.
{"subject": "A step of wet etching: the Si–Si bond of Si(SiH₃)₂(OH)–SiH₃, attacked in water by H₂O₂, as an oxidant, with 4 further water molecules", "context": "The cluster is a free molecule that stands for one site of silicon, with no lattice to hold it. The etchant is met in peroxide baths. Clusters and etchants are crossed systematically, so this needn't be a workable etch, and one step's rate isn't a film's etch rate.", "cluster_smiles": "O[Si:1]([SiH3])([SiH3])[SiH3:2]", "etchant_smiles": "[OH:3][OH:4]", "numbered_atoms": "1 is the centre, 2 leaves it, and 3 or an atom like it attacks, and parts from 4. Protons on N, O, S and halogens are free to move, so the names are of the starting forms.", "total_charge": 0, "method": {"search": "A learned potential (OrbMol-v2), with a correction for the solvent that we fitted to DFT, searched at random for the complexes, intermediates and saddles, with protons passing directly or by way of the other molecules. It kept only paths on which the named etchant breaks the named bond, though a water may bind the centre too, and which leave the cluster's other bonds whole. So an attack by another of the molecules, on another bond or on a capping group may be faster. Most of that search ran on a quicker network that we taught to copy the potential, which then refined the lowest. All structures are closed shells, so no path by way of radicals, or of the solid's own electrons and holes, was searched.", "structures_and_vibrations": "B3LYP-D4 in PySCF, in a C-PCM continuum of water with SMD's radii (but at least 2 Å for metals), then converged the lowest candidates, followed each saddle downhill to both its ends by relaxations in short steps, and gave the vibrations, by differences of its forces. Its basis is def2-SVP on H to F, and def2-TZVP on heavier atoms without the main groups' f functions, with diffuse functions on N, chalcogens and halogens. Every structure, vibration and energy here is from DFT or beyond. ", "energies": "Final energies are single points by PySCF, in the def2-TZVPD basis with density fitting, in SMD's continuum of water at 25 °C, with SMD18's radii for Br and I and at least 2 Å for each metal. Elements past Kr have def2's scalar-relativistic core potentials, and there is no other relativity, no spin–orbit coupling and no counterpoise correction. The second continuum is C-PCM, with 1.2 times the van der Waals radii (1.32 Å for H, and at least 2.4 Å for metals) and no surface tensions. The values in a vacuum are on the same structures. There most ions with two or more negative charges don't bind their last electrons, which only the basis holds in. CCSD(T) is a composite estimate of its basis limit in a vacuum, with ωB97M-V's solvation energy added: Hartree–Fock in quadruple zeta, MP2's correlation extrapolated from triple and quadruple zeta (both by PySCF), and Psi4's DLPNO-CCSD(T) less its local MP2 in triple zeta, with its normal cut-offs, but for a tight one on pairs and looser ones on triples. The bases are jun-cc-pV(n+d)Z for H, B to F and Al to Cl, cc-pwCVnZ for the d block, and aug-cc-pwCVnZ less its highest diffuse shell for the heavier p block, with core potentials from Cu on. The d block's outer cores and the heavier p block's d shells are correlated, and other cores are frozen. On 14 small reactions of ours, the local approximation was 0.014 eV (0.6% of their mean size) from canonical CCSD(T) on average, and at most 0.04 eV (3%), and bound every complex a little too weakly.", "charges_and_bond_orders": "Charges, Wiberg's bond orders (both in intrinsic atomic orbitals) and frontier levels are ωB97M-V's in SMD. Atoms are numbered by their lines in that point's own structure, and angles are in degrees.", "free_energies": "A free energy adds to each method's energy the zero-point and thermal terms of a rigid rotor and harmonic oscillator, with Grimme's free-rotor entropy for soft modes, at 1 mol/L. Each state is the lowest arrangement that was found for it, with no symmetry number or entropy of conformers, so values are for one bond. Changes of conformer and of hydrogen bonds, the moves of protons away from an intermediate's centre or within the reactants' and products' complexes, and a metal's uptake of water are all taken to be fast.", "barriers_and_rates": "The barrier is the largest rise in free energy along the path, from the separate reactants, their complex, or any intermediate that is reached before that rise's top. B3LYP-D4, with estimated thermal terms, judges which minima off the path are so reached. But where such a minimum seemed deep enough to raise the barrier, and its way in lay within about 30 kJ/mol of that top, ωB97M-V at 25 °C settles it for all methods. Every method's barrier is along the path that is lowest by ωB97M-V, which needn't be its own lowest. Rates are Eyring's, with no tunnelling or recrossing. The continuum is that of pure water at 25 °C at every temperature, which is a rough stand-in for a hot or concentrated bath, and its own entropy is counted in the energy. Bringing molecules together costs a gas's entropy here, so a barrier from the separate reactants probably grows too fast with temperature, by roughly 15 kJ/mol in 100 K, and these rates give no reliable activation energy."}, "known_errors": "These calculations missed their check against measurements, in every method. On 31 measured rates of molecules in water, ωB97M-V's barriers are 13 kJ/mol (17%) off on average, which is over a hundredfold in rate. It orders 49 of 53 clearly different pairs of molecules' rates rightly, but its differences are about as far off as the measured ones are large. Against 19 etch rates of Si, Ge and their compounds, each taken as one site's barrier, it's 27 kJ/mol (30%) off, and orders only 16 of 21 clear pairs rightly, so it doesn't predict selectivities. Its 22 activation energies are 30 kJ/mol (51%) too low on average. No molecule tested an oxidation, fluoride's attack on Si, or any bond of Si or Ge but Si–O, and nothing tested HfO₂, ZrO₂, a low-k film or any III–V compound but AlN. For Si–Si and Si–H bonds, ωB97M-V's barriers are 4 kJ/mol (5%) off on average against five etch rates of silicon, in baths with no oxidant. In our oxidations by peroxides, ωB97M-V is on average 14 kJ/mol (about 12% of the barrier) above CCSD(T) at 100 highest saddles whose O–O is over 1.7 Å, by up to 49, but on average level with it at 292 shorter ones. So a barrier with a long O–O is probably too high, and its choice between two mechanisms with unlike O–O lengths is unreliable. The products' complex is the lowest oxidised form that was found, which may lie further steps beyond the last saddle. In our own tests, three new searches in place of the one, with an earlier and less thorough way of following them up, moved 102 barriers by 4 kJ/mol (6%) on average, 13 of them by over 10, and by at most 26. Converging and vibrating the structures again in a triple-zeta basis on every atom moved 21 smaller cases' barriers by 1.2 kJ/mol (1.4%) on average, and by at most 4. The forces leave out the grid's response. Adding it, on a finer grid, moved 34 structures' free energies by 0.3 kJ/mol on average (0.4% of a typical barrier), and by at most 3.", "separate_reactants": {"about": "The zero of every level is the cluster alone at 1 mol/L, and the etchant together with its waters at 1 mol/L, each in the continuum.", "cluster": {"centre": "Si2", "centre's_charge": 0.52, "centre's_neighbours": [{"atoms": "Si2–Si5", "group": "SiH₃, which leaves", "length_ang": 2.355, "bond_order": 0.95, "charge": 0.36}, {"atoms": "Si2–O1", "group": "OH", "length_ang": 1.682, "bond_order": 0.74, "charge": -0.9, "hydrogen_bonds_accepted": 0, "angle_from_the_leaving_atom": 111}, {"atoms": "Si2–Si3", "group": "SiH₃", "length_ang": 2.348, "bond_order": 0.97, "charge": 0.39, "angle_from_the_leaving_atom": 110}, {"atoms": "Si2–Si4", "group": "SiH₃", "length_ang": 2.355, "bond_order": 0.95, "charge": 0.36, "angle_from_the_leaving_atom": 109}], "highest_filled_eV": -9.275, "lowest_empty_eV": 0.667}, "etchant_with_its_waters": {"molecules": "H₂O₂ + 4 H₂O", "highest_filled_eV": -10.653}}, "mechanism": "oxidation in several steps", "lowest_path_found": [{"point": "the reactants' complex", "molecules": "Si₄H₁₀O + H₂O₂ + 4 H₂O", "free_energy_at_25_C_kJ_per_mol": {"ωB97M-V": 19.9, "PBE0-D3(BJ)": 12.9, "r²SCAN-D4": 14.9, "LC-ωPBE-D3(BJ)": 16.9, "ωB97M-V in C-PCM": 19.9}, "energy_without_thermal_terms_by_ωB97M-V_kJ_per_mol": -31.1, "centre": "Si2", "centre's_charge": 0.48, "centre's_neighbours": [{"atoms": "Si2–Si5", "group": "SiH₃, which leaves", "length_ang": 2.349, "bond_order": 0.98, "charge": 0.39}, {"atoms": "Si2–O1", "group": "OH", "length_ang": 1.686, "bond_order": 0.72, "charge": -0.86, "hydrogen_bonds_accepted": 2, "angle_from_the_leaving_atom": 106}, {"atoms": "Si2–Si3", "group": "SiH₃", "length_ang": 2.353, "bond_order": 0.96, "charge": 0.37, "angle_from_the_leaving_atom": 110}, {"atoms": "Si2–Si4", "group": "SiH₃", "length_ang": 2.353, "bond_order": 0.96, "charge": 0.37, "angle_from_the_leaving_atom": 111}]}, {"point": "saddle 1", "what": "Between the two ends of its descents, Si2–O6 forms and H22 moves from O6 to O10.", "unstable_mode_per_cm": "306i", "that_mode_mostly_changes": ["O6–H22", "O10–H22"], "free_energy_at_25_C_kJ_per_mol": {"ωB97M-V": 74.1, "PBE0-D3(BJ)": 72.0, "r²SCAN-D4": 61.0, "LC-ωPBE-D3(BJ)": 78.5, "ωB97M-V in C-PCM": 78.1}, "energy_without_thermal_terms_by_ωB97M-V_kJ_per_mol": 20.1, "note": "By ωB97M-V, with the thermal terms, it lies under a neighbouring minimum, and so is no barrier from that side.", "centre": "Si2", "centre's_charge": 0.65, "centre's_neighbours": [{"atoms": "Si2–Si5", "group": "SiH₃, which leaves", "length_ang": 2.364, "bond_order": 0.91, "charge": 0.31}, {"atoms": "Si2–O1", "group": "OH", "length_ang": 1.709, "bond_order": 0.67, "charge": -0.86, "hydrogen_bonds_accepted": 1, "angle_from_the_leaving_atom": 127}, {"atoms": "Si2–Si3", "group": "SiH₃", "length_ang": 2.427, "bond_order": 0.83, "charge": 0.23, "angle_from_the_leaving_atom": 94}, {"atoms": "Si2–Si4", "group": "SiH₃", "length_ang": 2.348, "bond_order": 0.94, "charge": 0.34, "angle_from_the_leaving_atom": 113}, {"atoms": "Si2–O6", "group": "O(O)", "length_ang": 2.055, "bond_order": 0.3, "charge": -0.49, "hydrogen_bonds_accepted": 1, "angle_from_the_leaving_atom": 84}], "other_changing_bonds": [{"atoms": "O6–H22", "length_ang": 1.312, "bond_order": 0.33}, {"atoms": "O10–H22", "length_ang": 1.129, "bond_order": 0.51}]}, {"point": "intermediate 1", "what": "an adduct", "molecules": "Si₄H₁₁O₃⁻ + H₃O⁺ + 3 H₂O", "free_energy_at_25_C_kJ_per_mol": {"ωB97M-V": 77.9, "PBE0-D3(BJ)": 74.7, "r²SCAN-D4": 63.2, "LC-ωPBE-D3(BJ)": 84.8, "ωB97M-V in C-PCM": 84.5}, "energy_without_thermal_terms_by_ωB97M-V_kJ_per_mol": 18.3, "centre": "Si2", "centre's_charge": 0.69, "centre's_neighbours": [{"atoms": "Si2–Si5", "group": "SiH₃, which leaves", "length_ang": 2.376, "bond_order": 0.89, "charge": 0.3}, {"atoms": "Si2–O1", "group": "OH", "length_ang": 1.719, "bond_order": 0.65, "charge": -0.86, "hydrogen_bonds_accepted": 1, "angle_from_the_leaving_atom": 132}, {"atoms": "Si2–Si3", "group": "SiH₃", "length_ang": 2.448, "bond_order": 0.8, "charge": 0.2, "angle_from_the_leaving_atom": 91}, {"atoms": "Si2–Si4", "group": "SiH₃", "length_ang": 2.349, "bond_order": 0.93, "charge": 0.32, "angle_from_the_leaving_atom": 112}, {"atoms": "Si2–O6", "group": "O(O)", "length_ang": 1.924, "bond_order": 0.38, "charge": -0.52, "hydrogen_bonds_accepted": 1, "angle_from_the_leaving_atom": 84}]}, {"point": "saddle 2", "what": "Between the two ends of its descents, Si5–O6 forms, Si2–Si5 breaks, O6–O7 breaks and H12 moves from O1 to O7.", "unstable_mode_per_cm": "116i", "that_mode_mostly_changes": ["Si5–O6", "O6–O7"], "free_energy_at_25_C_kJ_per_mol": {"ωB97M-V": 92.0, "PBE0-D3(BJ)": 80.7, "r²SCAN-D4": 59.1, "LC-ωPBE-D3(BJ)": 106.0, "ωB97M-V in C-PCM": 96.7}, "energy_without_thermal_terms_by_ωB97M-V_kJ_per_mol": 32.7, "centre": "Si2", "centre's_charge": 0.74, "centre's_neighbours": [{"atoms": "Si2–Si5", "group": "SiH₃, which leaves", "length_ang": 2.472, "bond_order": 0.72, "charge": 0.25}, {"atoms": "Si2–O1", "group": "OH", "length_ang": 1.743, "bond_order": 0.59, "charge": -0.89, "hydrogen_bonds_accepted": 1, "angle_from_the_leaving_atom": 156}, {"atoms": "Si2–Si3", "group": "SiH₃", "length_ang": 2.394, "bond_order": 0.87, "charge": 0.26, "angle_from_the_leaving_atom": 91}, {"atoms": "Si2–Si4", "group": "SiH₃", "length_ang": 2.351, "bond_order": 0.93, "charge": 0.31, "angle_from_the_leaving_atom": 96}, {"atoms": "Si2–O6", "group": "O(O)", "length_ang": 1.792, "bond_order": 0.54, "charge": -0.53, "hydrogen_bonds_accepted": 1, "angle_from_the_leaving_atom": 73}], "other_changing_bonds": [{"atoms": "Si5–O6", "length_ang": 2.601, "bond_order": 0.11}, {"atoms": "O6–O7", "length_ang": 1.546, "bond_order": 0.88}]}, {"point": "the products' complex", "molecules": "Si₄H₁₀O₂ + 5 H₂O", "free_energy_at_25_C_kJ_per_mol": {"ωB97M-V": -499.7, "PBE0-D3(BJ)": -476.2, "r²SCAN-D4": -489.0, "LC-ωPBE-D3(BJ)": -489.9, "ωB97M-V in C-PCM": -500.8}, "energy_without_thermal_terms_by_ωB97M-V_kJ_per_mol": -560.6, "centre": "Si2", "centre's_charge": 1.03, "centre's_neighbours": [{"atoms": "Si2–Si5", "group": "SiH₃(O), which leaves", "length_ang": 3.136, "bond_order": 0, "charge": 1.02}, {"atoms": "Si2–O1", "group": "OH", "length_ang": 1.656, "bond_order": 0.77, "charge": -0.89, "hydrogen_bonds_accepted": 1}, {"atoms": "Si2–Si3", "group": "SiH₃", "length_ang": 2.354, "bond_order": 0.94, "charge": 0.34}, {"atoms": "Si2–Si4", "group": "SiH₃", "length_ang": 2.352, "bond_order": 0.93, "charge": 0.34}, {"atoms": "Si2–O6", "group": "O(Si)", "length_ang": 1.666, "bond_order": 0.7, "charge": -1.0, "hydrogen_bonds_accepted": 1}]}], "barrier": {"at_25_C_kJ_per_mol": {"ωB97M-V": 92.0, "PBE0-D3(BJ)": 80.7, "r²SCAN-D4": 63.2, "LC-ωPBE-D3(BJ)": 106.0, "ωB97M-V in C-PCM": 96.7}, "range_over_the_methods_kJ_per_mol": 42.8, "that_range_as_percent_of_ωB97M-V's_barrier": 47, "by_ωB97M-V_it_runs": "from the separate reactants to saddle 2", "its_parts_by_ωB97M-V_kJ_per_mol": {"energy_in_a_vacuum": 36.8, "the_continuum": -4.0, "zero_point_energy": 1.8, "thermal_enthalpy": -2.9, "minus_T_times_entropy": 60.3}, "the_same_rise_by_the_structures'_B3LYP-D4_kJ_per_mol": 91.0}, "rates": [{"celsius": 25, "barrier_by_ωB97M-V_kJ_per_mol": 92.0, "log10_of_the_rate_per_second_with_1_mol_per_L_of_etchant": {"ωB97M-V": -3.3, "PBE0-D3(BJ)": -1.4, "r²SCAN-D4": 1.7, "LC-ωPBE-D3(BJ)": -5.8, "ωB97M-V in C-PCM": -4.2}, "log10_of_the_dilute_rate_constant_from_the_separate_reactants_by_ωB97M-V_L_per_mol_s": -3.3}, {"celsius": 80, "barrier_by_ωB97M-V_kJ_per_mol": 103.4, "log10_of_the_rate_per_second_with_1_mol_per_L_of_etchant": {"ωB97M-V": -2.4, "PBE0-D3(BJ)": -0.8, "r²SCAN-D4": 2.0, "LC-ωPBE-D3(BJ)": -4.5, "ωB97M-V in C-PCM": -3.1}}], "another_path": {"mechanism": "oxidation in several steps", "points": ["the reactants' complex", "saddle 1", "intermediate 1", {"point": "saddle 3", "what": "Between the two ends of its descents, H30 moves from O11 to O1.", "unstable_mode_per_cm": "449i", "that_mode_mostly_changes": ["O11–H30", "O1–H30"], "free_energy_at_25_C_kJ_per_mol": {"ωB97M-V": 84.3, "PBE0-D3(BJ)": 81.8, "r²SCAN-D4": 69.2, "LC-ωPBE-D3(BJ)": 90.7, "ωB97M-V in C-PCM": 86.4}, "energy_without_thermal_terms_by_ωB97M-V_kJ_per_mol": 34.6, "centre": "Si2", "centre's_charge": 0.7, "centre's_neighbours": [{"atoms": "Si2–Si5", "group": "SiH₃, which leaves", "length_ang": 2.359, "bond_order": 0.92, "charge": 0.32}, {"atoms": "Si2–O1", "group": "OH₂", "length_ang": 1.76, "bond_order": 0.58, "charge": -0.75, "hydrogen_bonds_accepted": 0, "angle_from_the_leaving_atom": 118}, {"atoms": "Si2–Si3", "group": "SiH₃", "length_ang": 2.37, "bond_order": 0.9, "charge": 0.32, "angle_from_the_leaving_atom": 119}, {"atoms": "Si2–Si4", "group": "SiH₃", "length_ang": 2.48, "bond_order": 0.78, "charge": 0.16, "angle_from_the_leaving_atom": 92}, {"atoms": "Si2–O7", "group": "O(O)", "length_ang": 1.845, "bond_order": 0.43, "charge": -0.54, "hydrogen_bonds_accepted": 1, "angle_from_the_leaving_atom": 94}], "other_changing_bonds": [{"atoms": "O1–H30", "length_ang": 1.161, "bond_order": 0.46}, {"atoms": "O11–H30", "length_ang": 1.261, "bond_order": 0.37}]}, {"point": "intermediate 2", "what": "an adduct", "molecules": "Si₄H₁₂O₃ + 4 H₂O", "free_energy_at_25_C_kJ_per_mol": {"ωB97M-V": 71.0, "PBE0-D3(BJ)": 72.1, "r²SCAN-D4": 61.9, "LC-ωPBE-D3(BJ)": 80.4, "ωB97M-V in C-PCM": 71.0}, "energy_without_thermal_terms_by_ωB97M-V_kJ_per_mol": 16.6, "centre": "Si2", "centre's_charge": 0.64, "centre's_neighbours": [{"atoms": "Si2–Si5", "group": "SiH₃, which leaves", "length_ang": 2.445, "bond_order": 0.79, "charge": 0.25}, {"atoms": "Si2–O1", "group": "OH₂", "length_ang": 1.979, "bond_order": 0.34, "charge": -0.73, "hydrogen_bonds_accepted": 0, "angle_from_the_leaving_atom": 171}, {"atoms": "Si2–Si3", "group": "SiH₃", "length_ang": 2.355, "bond_order": 0.93, "charge": 0.33, "angle_from_the_leaving_atom": 95}, {"atoms": "Si2–Si4", "group": "SiH₃", "length_ang": 2.354, "bond_order": 0.94, "charge": 0.33, "angle_from_the_leaving_atom": 95}, {"atoms": "Si2–O6", "group": "O(O)", "length_ang": 1.737, "bond_order": 0.65, "charge": -0.55, "hydrogen_bonds_accepted": 0, "angle_from_the_leaving_atom": 80}]}, {"point": "saddle 4", "what": "Between the two ends of its descents, Si5–O6 forms, Si2–Si5 breaks, O6–O7 breaks, H12 moves from O1 to O8, H25 moves from O8 to O9 and H29 moves from O9 to O7.", "unstable_mode_per_cm": "460i", "that_mode_mostly_changes": ["O6–O7", "Si5–O6"], "free_energy_at_25_C_kJ_per_mol": {"ωB97M-V": 92.2, "PBE0-D3(BJ)": 80.9, "r²SCAN-D4": 49.5, "LC-ωPBE-D3(BJ)": 113.1, "ωB97M-V in C-PCM": 92.3}, "energy_without_thermal_terms_by_ωB97M-V_kJ_per_mol": 41.5, "centre": "Si2", "centre's_charge": 0.72, "centre's_neighbours": [{"atoms": "Si2–Si5", "group": "SiH₃(O), which leaves", "length_ang": 2.497, "bond_order": 0.64, "charge": 0.3}, {"atoms": "Si2–O1", "group": "OH₂", "length_ang": 1.864, "bond_order": 0.43, "charge": -0.72, "hydrogen_bonds_accepted": 0, "angle_from_the_leaving_atom": 164}, {"atoms": "Si2–Si3", "group": "SiH₃", "length_ang": 2.355, "bond_order": 0.93, "charge": 0.32, "angle_from_the_leaving_atom": 94}, {"atoms": "Si2–Si4", "group": "SiH₃", "length_ang": 2.353, "bond_order": 0.93, "charge": 0.32, "angle_from_the_leaving_atom": 94}, {"atoms": "Si2–O6", "group": "O(O)(Si)", "length_ang": 1.708, "bond_order": 0.67, "charge": -0.59, "hydrogen_bonds_accepted": 0, "angle_from_the_leaving_atom": 68}], "other_changing_bonds": [{"atoms": "O1–H12", "length_ang": 1.021, "bond_order": 0.66}, {"atoms": "Si5–O6", "length_ang": 2.444, "bond_order": 0.18}, {"atoms": "O6–O7", "length_ang": 1.636, "bond_order": 0.77}, {"atoms": "O8–H12", "length_ang": 1.561, "bond_order": 0.17}]}, "the products' complex"], "barrier_at_25_C_kJ_per_mol": {"ωB97M-V": 92.2, "PBE0-D3(BJ)": 81.8, "r²SCAN-D4": 69.2, "LC-ωPBE-D3(BJ)": 113.1, "ωB97M-V in C-PCM": 92.3}}, "net_reaction": {"about": "That bond's reaction with the neutral reagent, between separate molecules in the continuum with no explicit water, each at 1 mol/L but for water, which is pure. The path's own products may differ from these, as by taking up water. Against eight measured equilibria, ωB97M-V's net reactions are 28 kJ/mol (109%) too favourable for the four in which HF replaces a borate's OH, and 6 (47%) off on average for the rest.", "smiles": "OO + O[Si]([SiH3])([SiH3])[SiH3] >> O + O[Si]([SiH3])([SiH3])O[SiH3]", "free_energy_at_25_C_kJ_per_mol": {"ωB97M-V": -517.2, "PBE0-D3(BJ)": -489.3, "r²SCAN-D4": -503.6, "LC-ωPBE-D3(BJ)": -505.8, "CCSD(T)": -525.8, "ωB97M-V in C-PCM": -519.5}, "energy_without_thermal_terms_by_ωB97M-V_kJ_per_mol": -532.8}, "other_saddles_or_held_points": {"about": "These are the structures' own B3LYP-D4 energies, with no thermal terms, above the reactants' complex. None is on the paths above.", "list": [{"between": ["the reactants' complex", "the products' complex"], "is_a_saddle": true, "energy_kJ_per_mol": 85.6, "changing_bonds_ang": ["Si–Si 2.46", "Si–O 1.83", "Si–O 2.47", "O–O 1.63"]}]}, "starts_in_the_search": 8993, "series": ["Si–SiH₃, with OH or SiH₃ on the centre, in which what changes is the number of SiH₃ groups on the centre", "Si(OH)–SiH₃, with SiH₃ or GeH₃ on the centre, in which what changes is the number of GeH₃ groups on the centre", "M(OH) with three M′H₃ groups, one of which leaves, in which what changes is the elements M and M′", "Si(SiH₃)(OH)R–SiH₃, in which what changes is the group R on the centre", "Si(SiH₃)₂(OH)–SiH₃ with each etchant"], "structures_ang": {"the separate cluster": ["O 1.769 0.957 -0.796", "Si 0.400 0.199 -0.180", "Si 0.738 -2.098 -0.523", "Si 0.139 0.630 2.121", "Si -1.545 0.896 -1.312", "H 1.812 1.925 -0.749", "H 1.955 -2.570 0.191", "H -0.440 -2.839 0.001", "H 0.890 -2.403 -1.970", "H 1.317 0.153 2.893", "H -0.026 2.088 2.373", "H -1.073 -0.075 2.619", "H -1.761 2.358 -1.143", "H -2.724 0.178 -0.758", "H -1.449 0.602 -2.767"], "the reactants' complex": ["O 0.203 -0.193 0.000", "Si 0.662 -0.077 1.618", "Si 3.007 -0.168 1.789", "Si -0.319 -1.816 2.863", "Si -0.122 2.012 2.351", "O -2.438 0.201 -0.588", "O -2.542 0.039 -2.015", "O 0.930 1.919 -1.651", "O -1.268 -2.208 -2.968", "O 0.860 -2.348 -1.312", "O -1.463 2.298 -2.887", "H -1.742 -1.414 -2.620", "H 3.412 -0.057 3.216", "H 3.525 -1.453 1.247", "H 3.631 0.948 1.028", "H 0.055 -1.680 4.296", "H -1.802 -1.767 2.749", "H 0.146 -3.141 2.374", "H 0.477 3.104 1.537", "H 0.259 2.211 3.774", "H -1.602 2.092 2.235", "H -1.480 0.020 -0.403", "H -2.184 0.908 -2.372", "H 0.494 -1.020 -0.504", "H 1.198 2.635 -1.055", "H -1.901 -2.937 -2.885", "H 0.703 1.167 -1.055", "H 0.114 -2.377 -1.969", "H 1.666 -2.234 -1.839", "H -0.578 2.256 -2.439", "H -1.901 3.079 -2.516"], "saddle 1": ["O -0.361 -1.230 0.525", "Si 0.816 -0.087 1.002", "Si -0.274 0.125 3.160", "Si 2.872 -0.883 1.809", "Si 0.804 2.240 0.591", "O 1.516 -0.213 -0.926", "O 1.813 -1.591 -1.301", "O -1.773 -1.651 -2.798", "O -2.000 1.839 -1.830", "O -0.044 0.327 -2.723", "O -2.747 -0.433 -0.502", "H -0.135 -1.734 -0.274", "H -0.184 -1.112 4.000", "H 0.282 1.220 4.016", "H -1.739 0.416 3.050", "H 4.007 -0.835 0.845", "H 3.265 -0.078 3.001", "H 2.744 -2.295 2.271", "H -0.563 2.805 0.785", "H 1.673 2.851 1.637", "H 1.290 2.720 -0.733", "H 0.678 0.114 -1.882", "H 2.764 -1.549 -1.502", "H -2.262 -1.357 -1.993", "H -1.425 -2.530 -2.579", "H -2.378 1.128 -1.257", "H -1.832 2.589 -1.240", "H -0.620 -0.498 -2.826", "H -0.699 1.024 -2.401", "H -3.528 -0.616 0.041", "H -1.960 -0.702 0.035"], "intermediate 1": ["O -0.314 -1.271 0.547", "Si 0.876 -0.086 0.914", "Si -0.261 0.226 3.060", "Si 2.894 -0.859 1.837", "Si 0.933 2.258 0.534", "O 1.483 -0.204 -0.908", "O 1.700 -1.589 -1.349", "O -1.771 -1.637 -2.820", "O -2.092 1.776 -1.702", "O -0.176 0.388 -2.727", "O -2.722 -0.566 -0.459", "H -0.079 -1.826 -0.216", "H -0.214 -0.979 3.950", "H 0.269 1.344 3.906", "H -1.722 0.525 2.906", "H 4.031 -0.987 0.879", "H 3.329 0.073 2.917", "H 2.719 -2.196 2.477", "H 1.481 2.777 -0.752", "H -0.431 2.849 0.680", "H 1.760 2.838 1.632", "H 0.523 0.199 -1.972", "H 2.669 -1.628 -1.433", "H -2.248 -1.409 -1.986", "H -1.362 -2.501 -2.657", "H -2.437 1.032 -1.148", "H -1.867 2.485 -1.079", "H -0.720 -0.471 -2.838", "H -0.859 1.047 -2.344", "H -3.483 -0.799 0.093", "H -1.911 -0.809 0.057"], "saddle 2": ["O 0.091 -1.190 0.998", "Si 0.814 0.394 0.924", "Si -0.658 1.205 2.629", "Si 2.917 0.213 1.960", "Si 1.133 2.692 0.069", "O 1.077 0.256 -0.843", "O 1.258 -1.173 -1.404", "O -2.524 -1.229 -1.941", "O -2.530 -1.589 0.579", "O -1.117 0.850 -2.409", "O -0.603 -2.747 -2.722", "H 0.435 -1.767 0.291", "H -1.832 1.937 2.059", "H -1.233 0.166 3.537", "H 0.043 2.190 3.505", "H 2.977 -0.834 3.021", "H 3.994 -0.115 0.979", "H 3.303 1.502 2.605", "H 0.074 3.184 -0.866", "H 1.080 3.627 1.237", "H 2.436 2.976 -0.606", "H -1.474 1.711 -2.141", "H 2.207 -1.163 -1.617", "H -2.043 -0.334 -2.110", "H -2.582 -1.348 -0.915", "H -3.063 -0.952 1.079", "H -0.314 0.709 -1.847", "H -1.845 -1.924 -2.266", "H -1.578 -1.408 0.819", "H 0.117 -2.218 -2.304", "H -0.561 -3.619 -2.300"], "the products' complex": ["O -0.760 -0.858 0.779", "Si 0.223 0.156 1.644", "Si -1.140 1.057 3.339", "Si 2.145 -0.979 2.383", "Si 0.458 2.945 0.229", "O 0.766 1.368 0.637", "O 0.452 -2.434 -0.995", "O -0.712 0.327 -3.102", "O -2.480 0.493 -0.966", "O 1.756 -0.079 -1.783", "O -1.116 -2.377 -3.197", "H -0.334 -1.499 0.141", "H -2.437 1.523 2.778", "H -1.410 0.010 4.359", "H -0.463 2.203 4.000", "H 1.773 -2.128 3.251", "H 2.919 -1.489 1.219", "H 3.012 -0.056 3.163", "H -0.753 3.408 0.949", "H 1.621 3.777 0.612", "H 0.244 3.018 -1.233", "H 1.472 -0.976 -1.502", "H 0.766 -3.312 -0.732", "H -1.335 0.492 -2.356", "H -1.000 -1.394 -3.285", "H -2.679 1.354 -0.569", "H 1.624 0.468 -0.988", "H 0.175 0.280 -2.679", "H -1.946 0.017 -0.291", "H -0.112 -2.561 -1.804", "H -0.728 -2.754 -4.001"], "saddle 3": ["O -0.052 -0.434 -0.864", "Si 0.008 -0.441 0.895", "Si -1.897 0.023 2.227", "Si -0.524 -2.863 0.956", "Si 2.094 -0.795 1.938", "O 1.483 1.779 0.164", "O 0.223 1.389 0.809", "O -0.001 -2.540 -2.451", "O 1.450 2.690 -2.465", "O -1.770 2.858 -0.319", "O -0.851 1.334 -2.314", "H -0.043 -1.283 -1.394", "H -1.767 -0.769 3.483", "H -3.124 -0.470 1.536", "H -2.155 1.435 2.624", "H -0.756 -3.321 2.363", "H 0.563 -3.762 0.448", "H -1.750 -3.290 0.206", "H 3.093 -1.293 0.948", "H 2.703 0.382 2.621", "H 1.953 -1.873 2.960", "H 1.891 2.338 0.848", "H 2.184 2.262 -2.932", "H -0.834 -3.036 -2.512", "H 0.671 -3.211 -2.249", "H 1.559 2.432 -1.521", "H -1.328 1.961 -1.699", "H -1.544 3.798 -0.383", "H -1.026 2.438 0.185", "H -0.429 0.428 -1.544", "H -0.025 1.834 -2.563"], "intermediate 2": ["O 0.510 1.003 0.928", "Si -0.878 -0.302 0.395", "Si -0.861 -1.182 2.580", "Si -2.392 1.457 0.002", "Si -2.341 -2.037 -0.515", "O 0.124 -0.917 -0.883", "O 1.439 -0.336 -1.200", "O 2.719 0.000 1.956", "O 3.232 -1.957 0.117", "O 0.520 1.392 -3.105", "O 0.993 2.905 -0.840", "H 1.373 0.634 1.295", "H -0.080 -2.452 2.604", "H -0.301 -0.300 3.642", "H -2.258 -1.526 2.964", "H -3.754 1.026 0.422", "H -2.091 2.746 0.684", "H -2.456 1.736 -1.462", "H -2.732 -1.813 -1.942", "H -3.635 -2.128 0.233", "H -1.768 -3.419 -0.470", "H 0.957 1.567 -3.954", "H 1.212 0.227 -1.981", "H 2.587 -0.339 2.855", "H 2.952 -0.788 1.404", "H 0.383 3.651 -0.742", "H 2.804 -2.809 0.293", "H -0.413 1.233 -3.321", "H 2.633 -1.495 -0.510", "H 0.782 2.502 -1.713", "H 0.740 1.722 0.264"], "saddle 4": ["O 0.554 1.003 0.916", "Si -0.802 -0.196 0.469", "Si -0.905 -1.142 2.622", "Si -2.402 1.476 0.044", "Si -2.151 -2.006 -0.597", "O 0.033 -0.934 -0.827", "O 1.516 -0.404 -1.269", "O 2.702 -0.006 1.933", "O 3.157 -2.012 0.160", "O 0.400 1.395 -3.119", "O 1.027 2.824 -0.861", "H 1.419 0.622 1.302", "H -0.141 -2.422 2.654", "H -0.375 -0.280 3.716", "H -2.322 -1.466 2.943", "H -3.748 0.989 0.449", "H -2.157 2.773 0.736", "H -2.453 1.755 -1.420", "H -2.522 -1.746 -2.018", "H -3.456 -2.126 0.134", "H -1.550 -3.370 -0.545", "H 0.725 1.659 -3.994", "H 1.239 0.132 -2.044", "H 2.564 -0.317 2.841", "H 2.912 -0.814 1.397", "H 0.454 3.598 -0.749", "H 2.689 -2.839 0.352", "H -0.554 1.252 -3.231", "H 2.592 -1.544 -0.499", "H 0.773 2.424 -1.727", "H 0.784 1.721 0.231"]}, "run_times": ["search by a learned potential (OrbMol-v2) plus a model of solvation (31 atoms): 940 s on 32 vCPUs (AMD EPYC).", "convergence of saddles, with the descents to their ends, by B3LYP-D4 in C-PCM water, in PySCF, 6 runs (31 atoms): 730 to 1,668 s each on 16 vCPUs (AMD EPYC, Intel Xeon).", "relaxation of the lowest candidates by B3LYP-D4 in C-PCM water, in PySCF, 4 runs (31 atoms): 191 to 624 s each on 16 vCPUs (AMD EPYC).", "vibrations by B3LYP-D4 in C-PCM water, in PySCF, 8 runs (31 atoms): 531 to 1,004 s each on 32 vCPUs (AMD EPYC, Intel Xeon).", "def2-TZVPD single points in PySCF, in four functionals in SMD water, and in ωB97M-V also in C-PCM and a vacuum, 12 runs (31 atoms): 651 to 948 s each on 8 vCPUs (AMD EPYC, Intel Xeon).", "search by a learned potential (OrbMol-v2) plus a model of solvation, 3 runs (15 to 16 atoms): 21 to 387 s each on 16 vCPUs (AMD EPYC).", "relaxation of the lowest candidates by B3LYP-D4 in C-PCM water, in PySCF, 5 runs (3 to 16 atoms): 17 to 224 s each on 4 vCPUs (AMD EPYC).", "vibrations by B3LYP-D4 in C-PCM water, in PySCF, 2 runs (15 to 16 atoms): 125 to 168 s each on 16 vCPUs (AMD EPYC, Intel Xeon).", "vibrations by B3LYP-D4 in C-PCM water, in PySCF, 3 runs (3 to 16 atoms): 7 to 370 s each on 4 vCPUs (AMD EPYC).", "search by a learned potential (OrbMol-v2) plus a model of solvation, 2 runs (3 to 4 atoms): 10 to 60 s each on 4 vCPUs (AMD EPYC).", "def2-TZVPD single points in PySCF, in four functionals in SMD water, and in ωB97M-V also in C-PCM and a vacuum, 5 runs (3 to 16 atoms): 18 to 190 s each on 4 vCPUs (AMD EPYC)."]}